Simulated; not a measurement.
{"formula": "CrRhGa2", "space_group": "Fm-3m", "property": "plasma frequency and Fermi velocity", "method": {"name": "r²SCAN", "program": "The DFT code and BoltzTraP2 26.3.1", "known_error": "In our tests on 28 metals, its plasma frequencies missed the measured ones by 13% in the median and were mostly too high, most of all in the magnets Fe and FeSn, at 1.7 and 2.6 times the measured."}, "notes": ["BoltzTraP2 interpolated the bands from 120 irreducible k-points. The sums over the Fermi surface are at 300 K, without spin–orbit coupling. The plasma frequency is Drude's, unscreened. All electrons are taken to have one mean free path λ, which isn't calculated. Correlations that make electrons heavier are left out.", "These are the figures of the magnetic order that is given, and can change much with that order.", "The remaining notes are on the crystal's structure and ground state.", "r²SCAN puts the magnetic metals Cr, Fe and Co too low in energy beside many of their compounds, so one that has been made can seem unstable, most of all where that element is among its competing phases.", "r²SCAN can give a metal moments that are too large, or that the real one lacks, and can choose the wrong order."], "structure": {"cell": {"a": 6.066}, "sites": [["Cr", "4a", 0, 0, 0], ["Rh", "4b", 0.5, 0.5, 0.5], ["Ga", "8c", 0.25, 0.25, 0.25]], "relaxed_in": "r²SCAN", "starting_structure": "a calculated one from the Alexandria database"}, "values": {"plasma_frequency_eV": 4.31, "rms_fermi_velocity_1e5_m_per_s": 4.5, "resistivity_times_mean_free_path_1e-16_ohm_m2": 15.9, "spin_polarisation_of_current_percent": 16}, "ground_state": {"method": "r²SCAN", "program": "dft", "energy_above_hull_meV_per_atom": 37, "magnetic_order": "ferromagnetic"}, "notes_on_the_results": {"notes": ["The mean plasma frequency is 3.28 eV for the majority spin and 2.79 eV for the minority spin, which add in squares. In these sums the two spins have 0.43 and 0.06 states per eV and atom, with root-mean-square velocities of 3.67 and 8.20 × 10⁵ m/s. With one relaxation time, the current's spin polarisation is 16%, in favour of the majority spin."]}, "run_times": {"this_property": ["r²SCAN single point with band energies, 3 runs (4 atoms, 16×16×16 k-mesh, spin-polarised): from 17 s (bands at 56 k-points) to 27 s (bands at 120 k-points) on 4 vCPUs (Intel Xeon), summing to 67 s.", "BoltzTraP2, band interpolation and Boltzmann transport, 2 runs (4 atoms, 8 bands): 11 s (56 irreducible k-points) and 12 s (120 irreducible k-points) on 4 vCPUs (AMD EPYC).", "Together these used 6.0 vCPU-minutes."]}}